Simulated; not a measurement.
{"formula": "SnCl2", "space_group": "Pnma", "property": "the gap in a hybrid made for molecules, with unscreened exchange at long range", "method": {"name": "a long-range corrected hybrid, starting from the crystal as relaxed in r²SCAN+rVV10", "program": "dft", "settings": {"hybrid": "LC-wPBE"}, "run_in": "LC-ωPBE", "as_run": ["The DFT code calculated the crystal as relaxed in r²SCAN+rVV10, with no atom moved, in LC-ωPBE, which has no exact exchange at short range and 100% at long range, on PBE."], "in_general": "CAM-B3LYP (Yanai et al., 2004) and LC-ωPBE (Vydrov and Scuseria, 2006) lack a crystal's screening. Spin–orbit coupling and zero-point motion are left out. Allowing for those, in our tests CAM-B3LYP's gaps were 1 to 3 eV too wide in semiconductors and main-group oxides, and LC-ωPBE's 4 to 5, reaching 5 and 7 with partly filled d shells. CAM-B3LYP was within about 1 eV in alkali halides and alkaline-earth fluorides. The DFT code gives the levels and the moments. Our own scripts find the band edges, taking levels between the k-mesh's points from a like hybrid of shorter range."}, "notes": ["The DFT code calculated the crystal as relaxed in r²SCAN+rVV10, with no atom moved, in LC-ωPBE, which has no exact exchange at short range and 100% at long range, on PBE."], "values": {"band_gap_by_LC-ωPBE_in_eV": 8.63}, "structure": {"cell": {"a": 7.828, "b": 4.315, "c": 9.305}, "sites": [["Sn", "4c", 0.2306, 0.25, 0.0708], ["Cl", "4c", 0.0226, 0.25, 0.848], ["Cl", "4c", 0.143, 0.25, 0.4222]], "relaxed_in": "r²SCAN+rVV10", "starting_structure": "a measured one from the Crystallography Open Database"}, "notes_on_the_results": {"notes": ["Band gap (LC-ωPBE): 8.63 eV, indirect, from a point near k = (0, 0.33, 0) to the zone-boundary point k = (0.5, 0, 0.5). The least direct gap is 8.93 eV, at a point near k = (0.43, 0, 0.22). r²SCAN+rVV10's own gap is 3.37 eV, and its least direct gap is 3.60 eV. Here k is in the reciprocal axes of the conventional cell."]}, "run_times": {"this_calculation": ["LC-ωPBE single point (12 atoms, 20 k-points): 80 s on 16 vCPUs (Intel Xeon).", "The DFT code, double-range-separated hybrid single point with band energies (12 atoms, 20 k-points, bands at 6 k-points): 76 s on 16 vCPUs (Intel Xeon).", "Together these used 42 vCPU-minutes."]}}